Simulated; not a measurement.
{"formula": "ZnSnP2", "space_group": "I-42d", "property": "the elastic constants, and the bulk, shear and Young's moduli", "method": {"name": "small strains, starting from the crystal as relaxed in optB86b-vdW", "program": "VASP 6.6.1", "run_in": "optB86b-vdW", "as_run": ["VASP strained the relaxed crystal, in optB86b-vdW."], "in_general": "The cell is strained slightly along each independent direction, its atoms are relaxed, and the elastic constants are read from the stresses, in the ground state's own method and magnetic order. The moduli are Hill's means for a dense polycrystal at 0 K. They say how a perfect crystal gives at first, and nothing of when it yields or breaks. Our DFT code, VASP or ABINIT gives the forces and stresses, and our own scripts fit the constants to them. Outside our DFT code they also relax the atoms, and they correct VASP's stress for its cutoff."}, "notes": ["VASP strained the relaxed crystal, in optB86b-vdW."], "values": {"bulk_modulus_in_GPa": 69, "shear_modulus_in_GPa": 39, "Young's_modulus_in_GPa": 98}, "structure": {"cell": {"a": 5.663, "c": 11.364}, "sites": [["Zn", "4a", 0, 0, 0], ["Sn", "4b", 0, 0, 0.5], ["P", "8d", 0.2265, 0.25, 0.125]], "relaxed_in": "optB86b-vdW", "starting_structure": "a calculated one from the Materials Project"}, "notes_on_the_results": {"notes": ["Elastic constants in GPa (atoms relaxed under strains of about 1%, x along a and y in the plane of a and b): C₁₁ = 103, C₁₂ = 51.9, C₁₃ = 51.2, C₃₃ = 104, C₄₄ = 51.4, C₆₆ = 51.2.", "A polycrystal, by Hill's mean: bulk modulus 68.7 GPa, shear modulus 39.0 GPa, Young's modulus 98.3 GPa, Poisson's ratio 0.26."]}, "run_times": {"this_calculation": ["The learned potential PET-OMat, finite-difference Hessian to precondition DFT's relaxation, 4 runs (8 atoms): 11 to 12 s each on 4 vCPUs (AMD EPYC), summing to 47 s.", "VASP, optB86b-vdW relaxation in a fixed cell for the elastic constants, 4 runs (8 atoms, 288 k-points): from 2.4 min (2 steps) to 3.3 min (3 steps) on 16 vCPUs (AMD EPYC), summing to 12 min.", "Together these used 3.1 vCPU-hours."]}}